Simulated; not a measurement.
{"material": "amorphous Ta₀.₉Hf₀.₁O₂.₄₅ on Ge", "family": "amorphous insulators on silicon, germanium and other cubic channels", "design": {"channel": "Ge", "host": "Ta", "guest": "Hf", "share": 0.1, "nitrogen": 0}, "what": "one cell of amorphous Ta₀.₉Hf₀.₁O₂.₄₅", "formula": "Hf3Ta26O71", "method": "Quenched from the melt with the learned potential PET-MAD, which also gave the vibrations, and relaxed with its cell in r²SCAN (our DFT code). The gap with vibrations is from one snapshot, so its difference from the gap at rest is noisy. A gap is at Γ. It passes over one filled level for every 20 anions, and up to as many empty ones that are spread over fewer than ten atoms. The optical permittivity is from r²SCAN in VASP.", "check_against_measurements": {"summary": "This method failed its check, against internal photoemission from one group on 12 channels and photoemission from seven groups on silicon. Between channels, a change in the insulator's conduction edge over the channel's valence edge was 0.68 eV off (root mean square), where 0.5 was allowed and predicting no change gives 0.70. A change of insulator was 0.69 eV off for electrons, against 0.64, and 0.87 for holes, against 0.92. Without silica, both were about twice as far off as predicting no change. Against internal photoemission, the conduction edges of insulators other than silica lay 0.5 eV too low on silicon, on average, and 0.5 eV too high on germanium. Barriers for holes were 0.7 eV too high on average, and Al₂O₃'s and HfO₂'s on silicon 0.9 to 2.3 eV too high. Nine of the alloy channels weren't compared, SiGe among them. The channel's gap, which the barrier for electrons subtracts, is unchecked, as are the density, the permittivity and the bonds.", "properties": {}}, "caveats": ["By our own rule, a cell is partly crystallised if its cations' strongest Bragg peak is over half a perfect crystal's. Glassy ones have 0.15 to 0.4 of it, and some lie between.", "The hybrid's gaps of these glasses can miss those of real films by about 2 eV either way. Silica's is 9.9 eV against a measured 8.9 (Afanas'ev and Stesmans, 2000)."], "quench_ps": 14.1, "partly_crystallised": false, "density_g_cm3": 7.461, "optical_permittivity_zz": 4.105, "gap_ev": {"r2scan": 4.026, "hse06": 5.085, "dielectric_dependent_pbe0": 5.795, "dielectric_dependent_pbe0_with_vibrations": 5.235}, "cations": {"Hf": {"anions_around": 6.333, "median_bond_angstrom": 2.106}, "Ta": {"anions_around": 5.731, "median_bond_angstrom": 1.964}}, "largest_force_left_ev_angstrom": 0.03, "structure_from_learned_potential": {"lattice_angstrom": [[11.473, 0.0, 0.0], [0.0, 11.473, 0.0], [0.0, 0.0, 11.473]], "sites_fractional": [["O", 0.6843, 0.8303, 0.8146], ["Ta", 0.0482, 0.0422, 0.9198], ["Ta", 0.2841, 0.2977, 0.2254], ["O", 0.0238, 0.1889, 0.0174], ["Ta", 0.4096, 0.6936, 0.7057], ["O", 0.9116, 0.6285, 0.3936], ["O", 0.6716, 0.2058, 0.4297], ["Ta", 0.3856, 0.0028, 0.243], ["O", 0.3468, 0.5508, 0.9645], ["O", 0.7062, 0.0354, 0.693], ["Ta", 0.3749, 0.0563, 0.9287], ["O", 0.2252, 0.3308, 0.0798], ["O", 0.693, 0.5303, 0.524], ["O", 0.0561, 0.693, 0.936], ["O", 0.4676, 0.6185, 0.1578], ["Ta", 0.8083, 0.9671, 0.2648], ["O", 0.9807, 0.4481, 0.0043], ["O", 0.2835, 0.1357, 0.2105], ["Ta", 0.0511, 0.9217, 0.6309], ["O", 0.4273, 0.0186, 0.7776], ["O", 0.5223, 0.3388, 0.5558], ["Ta", 0.7668, 0.5423, 0.3642], ["O", 0.1276, 0.8147, 0.2442], ["O", 0.043, 0.9248, 0.0421], ["O", 0.5613, 0.6165, 0.7453], ["O", 0.4171, 0.3927, 0.1377], ["O", 0.6791, 0.9116, 0.3306], ["O", 0.7142, 0.2466, 0.0416], ["O", 0.8384, 0.3825, 0.3917], ["Ta", 0.1636, 0.2929, 0.4835], ["O", 0.2318, 0.46, 0.5341], ["O", 0.8572, 0.051, 0.9004], ["O", 0.7603, 0.0085, 0.1142], ["O", 0.1572, 0.6672, 0.4234], ["O", 0.1783, 0.3594, 0.8699], ["O", 0.8538, 0.6458, 0.7788], ["Ta", 0.1033, 0.7773, 0.0855], ["O", 0.8615, 0.0999, 0.3422], ["Ta", 0.5908, 0.9498, 0.7626], ["O", 0.2619, 0.7641, 0.0617], ["O", 0.2653, 0.6047, 0.7254], ["O", 0.1588, 0.3428, 0.3185], ["O", 0.016, 0.1659, 0.7978], ["Ta", 0.0225, 0.3153, 0.9163], ["Ta", 0.5538, 0.7809, 0.3379], ["O", 0.4696, 0.0854, 0.5423], ["O", 0.4925, 0.8461, 0.6697], ["Ta", 0.5801, 0.4764, 0.6246], ["Ta", 0.8478, 0.1508, 0.7401], ["O", 0.5401, 0.3901, 0.9395], ["Ta", 0.4073, 0.6876, 0.0125], ["O", 0.9061, 0.8413, 0.2653], ["O", 0.5826, 0.0166, 0.9291], ["Ta", 0.5094, 0.2097, 0.4442], ["O", 0.3105, 0.51, 0.3244], ["O", 0.7574, 0.5013, 0.9571], ["Ta", 0.0119, 0.651, 0.783], ["O", 0.8137, 0.519, 0.2003], ["O", 0.2115, 0.0627, 0.9121], ["O", 0.3682, 0.3949, 0.7742], ["O", 0.0587, 0.5003, 0.7487], ["O", 0.0113, 0.6507, 0.1563], ["Ta", 0.3033, 0.6013, 0.4642], ["Ta", 0.2235, 0.4371, 0.7165], ["O", 0.328, 0.752, 0.5606], ["O", 0.8733, 0.3121, 0.8405], ["Hf", 0.3556, 0.3743, 0.9576], ["O", 0.8149, 0.7054, 0.0117], ["Ta", 0.4675, 0.4931, 0.261], ["Ta", 0.7188, 0.0974, 0.9799], ["O", 0.2831, 0.1967, 0.4606], ["Hf", 0.3704, 0.9392, 0.5445], ["Ta", 0.8868, 0.5727, 0.0705], ["Ta", 0.0237, 0.7483, 0.3602], ["O", 0.699, 0.1949, 0.8311], ["O", 0.3841, 0.7583, 0.855], ["O", 0.0538, 0.7547, 0.6662], ["O", 0.4299, 0.3177, 0.3343], ["Ta", 0.8441, 0.234, 0.4469], ["O", 0.434, 0.5588, 0.5833], ["O", 0.6706, 0.4122, 0.7438], ["Ta", 0.6889, 0.3586, 0.9028], ["O", 0.6188, 0.466, 0.3111], ["O", 0.1582, 0.2984, 0.65], ["O", 0.6909, 0.6844, 0.3317], ["O", 0.0115, 0.226, 0.467], ["Hf", 0.6999, 0.6687, 0.878], ["O", 0.0109, 0.862, 0.4747], ["O", 0.3819, 0.9767, 0.0689], ["O", 0.0468, 0.9298, 0.8016], ["O", 0.9303, 0.0354, 0.6378], ["O", 0.3127, 0.949, 0.3777], ["O", 0.4565, 0.6472, 0.3804], ["O", 0.5102, 0.8633, 0.4617], ["O", 0.499, 0.0963, 0.3024], ["O", 0.4101, 0.205, 0.9617], ["O", 0.4732, 0.8539, 0.2174], ["O", 0.5667, 0.7027, 0.9796], ["O", 0.2014, 0.971, 0.6071], ["O", 0.8219, 0.2466, 0.6109]]}, "structure_after_r2scan": {"lattice_angstrom": [[11.114, -0.216, -0.198], [-0.216, 10.946, -0.588], [-0.198, -0.588, 11.704]], "sites_fractional": [["O", 0.6807, 0.8669, 0.8351], ["Ta", 0.0457, 0.0258, 0.9106], ["Ta", 0.2704, 0.2975, 0.2157], ["O", 0.0244, 0.1711, 0.0248], ["Ta", 0.4126, 0.7098, 0.7192], ["O", 0.9415, 0.6335, 0.3846], ["O", 0.6693, 0.2039, 0.4285], ["Ta", 0.3367, 0.9729, 0.2443], ["O", 0.3628, 0.5861, 0.0024], ["O", 0.7207, 0.0257, 0.6639], ["Ta", 0.3831, 0.0472, 0.9331], ["O", 0.1975, 0.338, 0.0766], ["O", 0.7113, 0.5381, 0.5378], ["O", 0.0103, 0.6713, 0.9468], ["O", 0.5395, 0.6071, 0.1949], ["Ta", 0.8068, 0.9494, 0.2378], ["O", 0.9626, 0.4373, 0.0321], ["O", 0.2636, 0.121, 0.2012], ["Ta", 0.0589, 0.8978, 0.6223], ["O", 0.4387, 0.0482, 0.7804], ["O", 0.5197, 0.3525, 0.5371], ["Ta", 0.7831, 0.5441, 0.3783], ["O", 0.1623, 0.8431, 0.2219], ["O", 0.0179, 0.9323, 0.038], ["O", 0.5641, 0.6299, 0.765], ["O", 0.4088, 0.3957, 0.1342], ["O", 0.6568, 0.8788, 0.2529], ["O", 0.7292, 0.2681, 0.0327], ["O", 0.8611, 0.3846, 0.4077], ["Ta", 0.1664, 0.2894, 0.4789], ["O", 0.2146, 0.4702, 0.5355], ["O", 0.8572, 0.0448, 0.8814], ["O", 0.7937, 0.0279, 0.1049], ["O", 0.1944, 0.6722, 0.3823], ["O", 0.1673, 0.3909, 0.8782], ["O", 0.83, 0.6669, 0.7758], ["Ta", 0.0881, 0.7876, 0.073], ["O", 0.8402, 0.0762, 0.3486], ["Ta", 0.5989, 0.9812, 0.7581], ["O", 0.2276, 0.7778, 0.0018], ["O", 0.2635, 0.6287, 0.745], ["O", 0.143, 0.3174, 0.316], ["O", 0.0351, 0.1626, 0.8103], ["Ta", 0.0324, 0.3098, 0.944], ["Ta", 0.5552, 0.7538, 0.3122], ["O", 0.478, 0.086, 0.544], ["O", 0.5045, 0.8565, 0.6626], ["Ta", 0.5902, 0.4874, 0.6277], ["Ta", 0.8553, 0.1431, 0.7358], ["O", 0.5349, 0.3829, 0.936], ["Ta", 0.4066, 0.7525, 0.0291], ["O", 0.9272, 0.8444, 0.2542], ["O", 0.5742, 0.0382, 0.954], ["Ta", 0.4998, 0.1981, 0.4336], ["O", 0.3164, 0.4665, 0.3254], ["O", 0.7522, 0.5207, 0.9502], ["Ta", 0.9925, 0.6778, 0.7796], ["O", 0.808, 0.5409, 0.2078], ["O", 0.2128, 0.0214, 0.905], ["O", 0.358, 0.4159, 0.787], ["O", 0.0443, 0.519, 0.7447], ["O", 0.0245, 0.655, 0.166], ["Ta", 0.3121, 0.5905, 0.4631], ["Ta", 0.2078, 0.4509, 0.7259], ["O", 0.3239, 0.7449, 0.5683], ["O", 0.8759, 0.3003, 0.8523], ["Hf", 0.3479, 0.3985, 0.9637], ["O", 0.8111, 0.7352, 0.0425], ["Ta", 0.4889, 0.4719, 0.2712], ["Ta", 0.7307, 0.1047, 0.9812], ["O", 0.3046, 0.211, 0.4597], ["Hf", 0.3721, 0.9336, 0.5391], ["Ta", 0.8768, 0.5833, 0.0781], ["Ta", 0.0532, 0.7488, 0.3343], ["O", 0.6854, 0.1729, 0.8226], ["O", 0.4053, 0.8076, 0.8651], ["O", 0.0333, 0.7259, 0.6297], ["O", 0.442, 0.2872, 0.3028], ["Ta", 0.8444, 0.2295, 0.4533], ["O", 0.4348, 0.5637, 0.598], ["O", 0.6663, 0.4018, 0.7389], ["Ta", 0.6858, 0.3596, 0.893], ["O", 0.6453, 0.438, 0.3212], ["O", 0.1575, 0.2986, 0.6449], ["O", 0.7006, 0.6926, 0.3767], ["O", 0.0159, 0.2012, 0.464], ["Hf", 0.6987, 0.7053, 0.8984], ["O", 0.0424, 0.8704, 0.459], ["O", 0.3856, 0.9531, 0.066], ["O", 0.0294, 0.8742, 0.8012], ["O", 0.9466, 0.0219, 0.6454], ["O", 0.2844, 0.9525, 0.3926], ["O", 0.4699, 0.6141, 0.3942], ["O", 0.4914, 0.848, 0.4302], ["O", 0.4727, 0.058, 0.3044], ["O", 0.3732, 0.2083, 0.9724], ["O", 0.4122, 0.8025, 0.2028], ["O", 0.5695, 0.7433, 0.0082], ["O", 0.2157, 0.9566, 0.6333], ["O", 0.8379, 0.2448, 0.615]]}, "run_times": ["r²SCAN and HSE06 on the channel's crystal in our DFT code (8 atoms): 44 s on 16 vCPUs (Intel Xeon).", "melt, quench and vibrations of the glass with PET-MAD, 6 runs (100 atoms): 1,590 to 1,985 s each on 4 vCPUs (AMD EPYC).", "r²SCAN relaxation of the glass in our DFT code, 6 runs (100 atoms): 165 to 435 s each on 16 vCPUs (AMD EPYC, Intel Xeon).", "levels of the glass in our DFT code, once with HSE06 and twice with dielectric-dependent PBE0, 6 runs (100 atoms): 236 to 501 s each on 16 vCPUs (AMD EPYC).", "melt and quench of the insulator on the channel with PET-MAD, 10 runs (218 atoms): 527 to 1,132 s each on 16 vCPUs (AMD EPYC, Intel Xeon).", "r²SCAN relaxation of the stack in our DFT code, 10 runs (218 atoms): 259 to 676 s each on 16 vCPUs (AMD EPYC, Intel Xeon)."]}